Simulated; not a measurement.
{"material": "amorphous Fe₇₁B₂₉", "nominal_atomic_percent": {"B": 29.0, "Fe": 71.0}, "how_its_cells_were_made": "The learned potential PET-OMat-S 1.0 cooled 4 melts of about 100 atoms (starting temperature 2500 K) at 68 to 70 K/ps, with its pressure corrected to DFT's, to 45% of their starting temperature, and then to 300 K in a few ps. VASP, in r²SCAN at one k-point, with collinear spin from a ferromagnetic start, then relaxed each glass's atoms and volume at 0 K. So fast a quench leaves more disorder than a real glass has, and the composition may really crystallise or unmix.", "cell": "Number 2 of 4. One cell's values scatter about the glass's.", "atoms_in_the_cell": {"B": 30, "Fe": 73}, "structure": {"method": "A learned potential's quench, relaxed in r²SCAN by VASP.", "cubic_cell_side_angstrom": 10.069, "positions_angstrom": {"B": [[7.26, 8.03, 8.11], [9.94, 1.61, 1.93], [6.55, 3.8, 9.57], [5.21, 8.44, 5.63], [4.13, 7.79, 0.76], [1.92, 0.77, 4.38], [2.73, 0.2, 2.89], [7.99, 6.3, 0.95], [1.86, 6.72, 2.67], [0.27, 5.73, 7.6], [1.16, 3.83, 4.13], [3.25, 1.26, 9.97], [8.58, 7.0, 4.59], [3.16, 7.34, 3.86], [2.99, 3.53, 3.86], [0.51, 3.08, 5.63], [0.95, 4.55, 0.53], [3.57, 1.62, 1.68], [3.87, 4.81, 0.98], [9.19, 2.29, 6.16], [0.71, 9.23, 9.34], [4.76, 6.3, 0.23], [5.79, 2.17, 4.27], [8.24, 3.37, 9.08], [1.85, 6.5, 7.29], [4.14, 8.62, 7.42], [6.36, 9.34, 2.7], [2.58, 1.21, 7.1], [5.85, 0.54, 9.44], [5.95, 5.37, 3.34]], "Fe": [[2.48, 2.58, 5.56], [4.47, 3.46, 2.43], [3.55, 4.91, 6.8], [6.23, 7.46, 1.44], [8.57, 7.89, 9.81], [1.42, 0.97, 8.78], [2.56, 3.2, 0.4], [0.29, 6.03, 3.87], [9.38, 0.21, 0.44], [2.09, 4.65, 2.28], [5.94, 9.66, 7.15], [3.91, 1.57, 3.94], [7.4, 8.09, 6.0], [4.22, 6.3, 2.46], [7.56, 1.98, 0.58], [1.15, 2.99, 7.61], [8.13, 4.25, 0.86], [8.01, 5.76, 2.92], [4.87, 2.02, 6.28], [8.39, 6.45, 7.4], [9.08, 9.12, 4.65], [7.63, 10.01, 8.71], [0.76, 7.24, 8.91], [0.04, 2.68, 0.12], [4.46, 8.98, 3.64], [6.25, 0.14, 4.72], [1.71, 8.65, 4.53], [4.63, 4.62, 9.13], [3.54, 10.01, 5.74], [9.06, 4.19, 4.75], [2.75, 8.43, 2.12], [1.82, 2.21, 2.77], [8.14, 0.66, 2.84], [1.74, 0.55, 1.03], [7.08, 5.43, 5.21], [6.48, 2.19, 8.16], [8.75, 4.07, 7.2], [8.1, 0.58, 6.24], [9.82, 1.84, 4.13], [4.5, 9.9, 1.01], [3.19, 7.43, 5.99], [10.04, 6.07, 1.45], [9.47, 5.18, 9.32], [5.98, 4.91, 1.27], [5.51, 8.42, 9.29], [4.94, 6.47, 4.85], [3.49, 6.92, 8.51], [5.59, 6.95, 7.19], [2.67, 5.46, 4.41], [1.92, 4.87, 8.72], [9.11, 1.68, 8.21], [8.59, 8.17, 2.33], [7.01, 9.68, 0.86], [9.46, 9.07, 7.64], [9.76, 3.7, 2.45], [6.68, 7.66, 3.84], [2.77, 8.91, 9.68], [4.89, 4.01, 4.79], [5.76, 1.27, 2.42], [0.49, 9.93, 2.94], [2.46, 6.36, 0.58], [5.1, 2.3, 0.25], [0.19, 7.36, 6.02], [1.94, 8.96, 7.41], [7.2, 2.76, 5.58], [1.13, 4.95, 6.03], [6.84, 6.07, 9.24], [6.1, 4.45, 7.21], [0.69, 8.23, 1.13], [7.08, 3.45, 3.14], [4.09, 0.44, 8.34], [3.53, 2.75, 8.22], [0.71, 0.66, 6.12]]}}, "density": {"method": "The volume that VASP's r²SCAN gave after the learned potential's quench.", "known_error": "Against 31 measured amorphous metals it was 3% high on average, and its root-mean-square error in a change was 9%.", "g_per_cm3": 7.16}}